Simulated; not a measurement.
{"formula": "Sc5Cu2Sb", "space_group": "I4/mcm", "property": "optical response and colour of a metal", "method": {"name": "r²SCAN", "program": "dft", "known_error": "In our tests on 21 metals, its reflectance near 633 nm missed the measured one by 4 percentage points in the median, but by 19 to 28 in copper, TiN and AuAl₂, and in an earlier test by 38 in VN."}, "notes": ["The spectrum is that of independent particles, without local fields or spin–orbit coupling. The free electrons' damping isn't calculated, but taken as 0.1 eV. The transitions between bands are smeared by 0.1 eV, and their lifetimes, which would smooth peaks and dips, are left out.", "A reflectance is a flat surface's at normal incidence, and the colour is that of its mirror reflection in daylight. They and ε are means over polarisations. The film is free-standing and has that mean ε, and the sunlight is AM1.5G. The sphere is far smaller than the wavelength, and a value for a range is a mean over photon energy. The dip is the lowest clear local minimum from 390 to 750 nm, and its place is only rough.", "r²SCAN puts the filled d bands of Cu too high, so any transitions from them begin too low, in a true metal by some tenths of an eV.", "The lowest plasmon is taken as the first energy at which ε₁ rises through zero with an ε₂ under 2, or under 5 if that zero is sharp. The strongest peak of energy loss can lie far higher. Over 8 eV ε₁ often grazes zero, so the plasmon can be many eV wide, and another zero could have counted. Its energy hasn't been tested against measurement."], "values": {"unscreened_plasma_energy_of_free_electrons_eV": 1.98, "least_unscreened_plasma_energy_over_polarisations_eV": 1.73, "polarisation_of_plasmon_and_onset": "along c", "lowest_plasmon_eV": 14.01, "interband_onset_eV": null, "reflectance_percent": {"450 nm": 34, "550 nm": 43, "633 nm": 49, "650 nm": 50}, "permittivity_at_633_nm": {"ε1": -2.6, "ε2": 11}, "dip_in_reflectance": {"wavelength_nm": 440, "reflectance_percent": 32}, "interband_ε2": {"0.5 eV": 59, "0.75 eV": 52, "1 eV": 40, "1.25 eV": 25, "1.5 eV": 19, "2 eV": 11, "3 eV": 9.0, "5 eV": 7.0}, "plasmonic_quality_−ε1/ε2_at_633_nm": 0.23, "colour_CIELAB": {"L*": 72, "a*": 1, "b*": 11, "C*": 11}, "sunlight_absorbed_by_an_opaque_piece_percent": 46, "daylight_through_a_10_nm_film_percent": 41, "width_of_hyperbolic_range_eV": 0.0, "absorption_of_a_small_sphere_in_water_um2_per_um3": {"400 to 700 nm": 22, "700 to 1350 nm": 6.8}, "mean_interband_ε2_from_800_to_2500_nm": 38}, "structure": {"cell": {"a": 7.39, "c": 11.988}, "sites": [["Sc", "4c", 0, 0, 0], ["Sc", "16l", 0.1558, 0.6558, 0.14], ["Cu", "8h", 0.3696, 0.8696, 0], ["Sb", "4a", 0, 0, 0.25]], "relaxed_in": "r²SCAN", "starting_structure": "a calculated one from the Alexandria database"}, "ground_state": {"method": "r²SCAN", "program": "dft", "energy_above_hull_meV_per_atom": 16, "magnetic_order": "none"}, "notes_on_the_results": {"notes": ["The free electrons' plasma energy is 1.98 eV (1.7 across c and 2.4 along c). The plasmon is given for light polarised along c, where the crystal conducts best. That polarisation's ε₁ first rises through zero at 2.71 eV, but with an ε₂ of 6.2 that is too damped to count as a plasmon. The lowest zero that is sharp, or has little loss, is the plasmon at 14.01 eV.", "Up to 8 eV, the mean ε₂ of the transitions between bands has a local peak of 11 at 3.3 eV. For light polarised along c, the ε₂ of the transitions between bands is already over 1 at 0.3 eV, the lowest energy that is looked at, so no onset is given. A clear window, in which it stays under 1 just above the plasmon, is looked for only where the plasmon lies under 5 eV.", "At 633 nm, by axis, ε is −0.20 + 10i across c and −7.4 + 14i along c. Depending on the polarisation, it reflects 43% across c and 61% along c, a contrast of 18 points.", "Between 0.5 and 5 eV, a small sphere of it in water absorbs with its most prominent peak at 2.70 eV, where its cross-section for each volume is 27 μm² per μm³ and ε is −0.12 + 6.3i for the polarisation that absorbs most. By 5 eV that cross-section has risen further, to 68. The sphere's plasmon needs ε₁ near −3.5 and a small ε₂.", "From 1.99 eV to 2.71 eV, ε₁ is negative for one polarisation and positive for another, and that is the widest of several such stretches. But to count as hyperbolic it has to be larger in size than ε₂ in both, and no such range is 0.05 eV wide. Within that stretch it comes nearest at 2.51 eV, where ε is 2.6 + 9.6i across c and −2.0 + 7.2i along c."]}, "run_times": {"this_property": ["r²SCAN single point with independent-particle optics (16 atoms, 200 k-points, 100-point k-mesh for the optics, 253 bands, k·p interpolation between the k-points): 2.7 min on 4 vCPUs (AMD EPYC)."]}}